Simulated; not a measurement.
{"formula": "Mg2SeS", "space_group": "R-3m", "property": "point defect", "of": {"defect": "F on Se's site"}, "method": {"name": "r²SCAN supercell at one k-point, searched from several starting structures in PBEsol, corrected for its size, and set against HSE06's band edges", "program": "VASP 6.6.1, with our DFT code for the band edges and the permittivity, and pydefect 0.10.1 for the correction"}, "notes": ["Charges from +1 to −1 were calculated, in a supercell of 48 atoms whose images lie 10.0 Å apart. There, at one mean-value k-point, away from Γ, VASP relaxed twelve defect structures with PBEsol, and then, with r²SCAN, the best at each charge that the defect held. A relaxation stops, often at its first step in the second functional, once it is predicted to gain under 4 meV more in the first or 8 meV in the second, and that gain is counted. One that runs out of steps may have up to 50 meV left. The size correction (after Kumagai and Oba) uses a static permittivity of 15.9 to 16.1 by axis.", "Aligned by the mean electrostatic potential, HSE06's valence-band top lies 0.35 eV below r²SCAN's, and its conduction-band bottom 0.08 eV below r²SCAN's, whose gap is 2.62 eV with the supercell's settings. Unless it is said below, a deep level stays put while those edges move, so its depth changes by that edge's shift.", "The remaining notes are on the crystal's structure and ground state.", "The gap in r²SCAN is typically 20 to 30% too narrow, by our tests."], "caution": "Some of these results are doubtful; see the notes after them.", "values": {"host_band_gap_eV": 2.89, "stable_charges": [1, 0], "transition_levels": [{"charges": "+1/0", "above_valence_band_eV": 2.88, "below_conduction_band_eV": 0.02, "kind": "shallow donor"}], "formation_energy_with_fermi_level_at_valence_band_top_eV": {"+1": -1.13, "0": 1.74, "-1": 4.85}, "formation_energy_with_fermi_level_in_mid_gap_eV": 0.31, "growth_for_these_energies": {"favours_the_defect": "most", "chemical_potentials_from_elements_at_0_K_eV": {"F": -5.75, "Se": -2.95}, "in_equilibrium_with": ["the phases into which the crystal would decompose, in its place", "elemental Mg", "solid MgSe from the Materials Project", "solid MgF₂ from the Materials Project"]}}, "structure": {"cell": {"a": 3.775, "c": 18.497}, "sites": [["Mg", "6c", 0, 0, 0.2469], ["Se", "3a", 0, 0, 0], ["S", "3b", 0, 0, 0.5]], "relaxed_in": "r²SCAN", "starting_structure": "a calculated one from the Alexandria database"}, "ground_state": {"method": "r²SCAN", "program": "our DFT code", "energy_above_hull_meV_per_atom": 19, "magnetic_order": "none"}, "notes_on_the_results": {"notes": ["The level (+1/0) is shallow: no deeper state of its electron was found by a search that began in PBEsol, and a hydrogen-like model with a calculated band mass of 0.33 free-electron masses binds it by roughly 0.018 eV. No negative state was found to be stable in the gap (though the crossing (+1/−1) lies only 0.10 eV inside the conduction band).", "At a charge of +1, it has 3 Mg at 2.12 to 2.15 Å, where Se had 6 Mg at 2.70 Å (of which 3 Mg are now 3.49 Å away), and lies 0.8 Å off the site.", "At a charge of −1 it or the atoms near it can rearrange, but the best such structure that was found misses being stable by 0.21 eV where it comes nearest: it has 3 Mg at 2.05 Å, where Se had 6 Mg at 2.70 Å (of which 3 Mg are now 3.27 to 3.34 Å away), and lies 1.2 Å off the site.", "These energies put the crystal 19 meV per atom above its competing phases of other formulas, which is within the functional's error, so it is taken as level with them, which narrows the chemical potentials' range or fixes them.", "F₂ is taken as no richer than at 1000 K and 1 bar, and all else is at 0 K. With the Fermi level less than 1.13 eV above the valence-band top its energy is below zero, so it would form until it had pushed the Fermi level back.", "Only the nearest neighbours are listed, so longer bonds may be left out. HSE06 often makes so wide a gap too narrow, by a few tenths of an eV or, in the widest, by over 2 eV, so levels may lie further from one edge or both than is given, and one just inside the true gap may be missed. The edges' error also passes into the formation energies of charged states, and of those with a shallow or localised carrier."], "on_the_method": {"known_error": "Twenty donors' levels were 0.15 eV from measured ones on average, but the seven deeper than 0.1 eV were 0.4 off and the worst 1.4; formation energies were 0.5 eV off for Schottky and Frenkel pairs, nearly all in halides, and a like calculation of neutral oxygen vacancies was 0.8 eV off."}}, "run_times": {"this_property": ["Our DFT code, r²SCAN single point (4 atoms, 108 k-points): 4 s on 4 vCPUs (Intel Xeon).", "Our DFT code, HSE06 single point (4 atoms, 108 k-points): 10 s on 16 vCPUs (Intel Xeon).", "Our DFT code, r²SCAN single point with band energies (4 atoms, 256 k-points, bands at 4 k-points): 6 s on 4 vCPUs (Intel Xeon).", "Our DFT code, r²SCAN DFPT Γ-point phonons, permittivity and Born charges with their ground state (4 atoms, 108 k-points, further k-points of its own for the field's response): 18 s on 4 vCPUs (AMD EPYC).", "pydefect, finite-size charge corrections, 10 runs: 2 to 3 s each on 4 vCPUs (AMD EPYC), summing to 25 s.", "Its runs, timed or not, include those on the perfect crystal, and any on an element, but not those behind its hull of competing phases."]}}